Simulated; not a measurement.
{"formula": "Sc4Pd7Ge6", "space_group": "Im-3m", "property": "electric field gradients and quadrupole couplings", "method": {"name": "r²SCAN", "program": "our DFT code", "known_error": "In our tests on 74 crystals, 83 quadrupole couplings of various elements lay typically 10% from the measured ones, and within 25% four times in five, though small ones can be far off."}, "notes": ["The gradients are for atoms at rest. Vzz is the tensor's principal value of largest size. A coupling is the size of eQVzz/h, for the isotope's tabulated quadrupole moment Q (Stone, IAEA, INDC(NDS)-0833, 2021). A site's number counts its element's sites in the structure's order."], "caution": "Some of these results are doubtful; see the notes after them.", "structure": {"cell": {"a": 8.265}, "sites": [["Sc", "8c", 0.25, 0.25, 0.25], ["Pd", "2a", 0, 0, 0], ["Pd", "12d", 0.25, 0, 0.5], ["Ge", "12e", 0.3141, 0, 0]], "relaxed_in": "r²SCAN", "starting_structure": "a calculated one from the Alexandria database"}, "values": {"sites": {"Sc": {"Vzz_1e21_V_per_m2": 4.95, "asymmetry": 0.0, "Vzz_axis": "along ⟨111⟩", "isotope": "45Sc", "quadrupole_coupling_size_MHz": 26.3, "highest_NQR_line_MHz": 5.64}, "Pd1": {"Vzz_1e21_V_per_m2": 0.0}, "Pd2": {"Vzz_1e21_V_per_m2": -1.67, "asymmetry": 0.0, "isotope": "105Pd", "quadrupole_coupling_size_MHz": 26.7, "highest_NQR_line_MHz": 8.01}, "Ge": {"Vzz_1e21_V_per_m2": 4.16, "asymmetry": 0.0, "isotope": "73Ge", "quadrupole_coupling_size_MHz": 19.7, "highest_NQR_line_MHz": 3.29}}}, "ground_state": {"method": "r²SCAN", "program": "our DFT code", "energy_above_hull_meV_per_atom": 21, "magnetic_order": "none"}, "notes_on_the_results": {"notes": ["Among the atoms of Sc, Vzz lies along 4 different directions.", "The gradient at Pd2 is what is left of large parts that cancel. In our repeats of gradients over 0.3 × 10²¹ V/m² that passed our other checks, our DFT code's and VASP's sizes differed by over a quarter at 3 of 36 sites of Pd and 12 of 55 of Pt.", "At Pd2 and Ge, a coarser mesh of k-points may change the gradient by up to a quarter, or by 0.04 × 10²¹ V/m² where it is small."]}, "run_times": {"this_property": ["Our DFT code, r²SCAN single point with electric field gradients (17 atoms, 9×9×9 k-mesh): 13 s on 16 vCPUs (AMD EPYC).", "Our DFT code, r²SCAN single point with electric field gradients (17 atoms, 7×7×7 k-mesh): 19 s on 4 vCPUs (AMD EPYC).", "Together these used 4.7 vCPU-minutes."]}}